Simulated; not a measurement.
{"formula": "PbMoO4", "space_group": "I4_1/a", "property": "the electronic and static permittivities, Born charges and optical vibrations at Γ", "method": {"name": "the dielectric response, starting from the crystal as relaxed in B3LYP", "program": "our DFT code", "run_in": "B3LYP", "by_quantity": ["birefringence: B3LYP, of the electrons alone, at long wavelengths; in size", "refractive index: B3LYP, of the electrons alone, at long wavelengths"], "in_general": "Perturbation theory gives the electronic permittivity and, except in most magnets, the Born charges. Where it can't take the ground state's functional, another stands in. Harmonic vibrations give the ions' part. Against measurements, r²SCAN's electronic permittivity was typically 5% off (HSE06's 2%), at worst 31% high or 66% low, and the top frequency 3%. Across 120 crystals, r²SCAN's static permittivity was typically 4% off below 20, and 21% above. Our DFT code gives the electrons' response and force constants. A repeat uses VASP. Our own scripts take slopes where runs give only forces or Berry phases, impose symmetry and sum rules, find the modes, and apply Gonze and Lee's formulas.", "caveats": ["Our DFT code calculated the response to a field and the vibrations at Γ by perturbation theory in B3LYP, for the relaxed crystal. The force constants come from a coarser k-mesh than usual, and are corrected by the change that r²SCAN shows between the two. The field's k-mesh was a little too coarse. So the response is corrected by two thirds of the change that r²SCAN shows from that mesh to a converged one, since HSE06's electronic permittivity changed by about that share in our tests."]}, "values": {"electronic_permittivity": 4.39, "static_permittivity": 49.4, "refractive_index": 2.095, "birefringence": 0.07, "lowest_optical_vibration_at_Γ_in_cm⁻¹": 42, "highest_vibration_at_Γ_without_the_longitudinal_shift_in_cm⁻¹": 898, "highest_vibration_at_Γ_with_the_longitudinal_shift_in_cm⁻¹": 900}, "structure": {"origin_choice": 2, "cell": {"a": 5.528, "c": 12.332}, "sites": [["Pb", "4a", 0, 0.25, 0.125], ["Mo", "4b", 0, 0.25, 0.625], ["O", "16f", 0.132, 0.017, 0.7043]], "relaxed_in": "B3LYP", "starting_structure": "a measured one from the Crystallography Open Database"}, "notes_on_the_results": {"notes": ["Our DFT code calculated the response to a field and the vibrations at Γ by perturbation theory in B3LYP, for the relaxed crystal. The force constants come from a coarser k-mesh than usual, and are corrected by the change that r²SCAN shows between the two. The field's k-mesh was a little too coarse. So the response is corrected by two thirds of the change that r²SCAN shows from that mesh to a converged one, since HSE06's electronic permittivity changed by about that share in our tests. Uncorrected, its mean is 4.32.", "Electronic permittivity ε∞, with the ions held: 4.49 in the plane of a and b and 4.20 along c, with a mean of 4.39. Well below the gap and above the vibrations, the mean gives a refractive index of 2.095, and the birefringence is 0.070, with the lower index for a field along c.", "Born charges in e, as means over directions: Pb +3.83, Mo +4.87, O −2.17 (principal values −4.16, −1.51 and −0.85).", "Static permittivity, with the ions free and the cell held: 43.5 in the plane of a and b and 61.3 along c, with a mean of 49.4. Of the 45.0 that the ions add to the mean, 24.3 comes from the vibration at 58 cm⁻¹ (kinetic energy 36% O, 36% Pb and 28% Mo) and 18.3 from that at 42 cm⁻¹ (43% Pb, 34% Mo and 23% O). The polar vibrations' mean frequency, weighted by what each adds and taken over inverse squares, is 51 cm⁻¹.", "Optical vibrations at Γ, without the longitudinal shift, run from 42 to 898 cm⁻¹, and number 33. The lowest one's kinetic energy is 43% Pb, 34% Mo and 23% O, and the highest one's 100% O. With the field that a long polar wave brings, the highest frequency in any direction is 900 cm⁻¹, and that vibration's kinetic energy is 79% O and 21% Mo."]}, "run_times": {"this_calculation": ["Our DFT code, B3LYP DFPT Γ-point phonons with their ground state (12 atoms, 3×3×3 k-mesh): 15 min on 16 vCPUs (Intel Xeon).", "Our DFT code, r²SCAN DFPT Γ-point phonons with their ground state, 2 runs (12 atoms): 1.8 min (3×3×3 k-mesh) and 3.9 min (4×4×4 k-mesh) on 16 vCPUs (Intel Xeon).", "Our DFT code, B3LYP single point (12 atoms, 16 k-points): 26 s on 16 vCPUs (Intel Xeon).", "Our DFT code, B3LYP DFPT permittivity and Born charges with their ground state (12 atoms, 16 k-points): 5.5 min on 16 vCPUs (Intel Xeon).", "Our DFT code, r²SCAN DFPT permittivity and Born charges with their ground state (12 atoms, 16 k-points): 32 s on 4 vCPUs (AMD EPYC).", "Our DFT code, r²SCAN DFPT permittivity and Born charges with their ground state (12 atoms, 4×4×4 k-mesh, 4×4×4 k-mesh for the field's response in a reduced basis): 1.9 min on 16 vCPUs (Intel Xeon).", "Together these used 7.7 vCPU-hours."]}}